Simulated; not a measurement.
{"formula": "CaSi2O5", "space_group": "P-1", "property": "point defect", "of": {"defect": "interstitial Ca"}, "method": {"name": "HSE06 supercell at one k-point, with the atoms held where r²SCAN left them after a search in PBEsol, and corrected for its size", "program": "VASP 6.6.1, with our DFT code for the band gap and the permittivities, and pydefect 0.10.1 for the correction"}, "notes": ["Charges from +2 to −4 were calculated, in a supercell of 128 atoms whose images lie 10.4 Å apart. There, at one mean-value k-point, away from Γ, VASP relaxed 16 defect structures with PBEsol, and then, with r²SCAN, the best at each charge that the defect held. A relaxation stops, often at its first step in the second functional, once it is predicted to gain under 4 meV more in the first or 8 meV in the second, and that gain is counted. One that runs out of steps may have up to 50 meV left. The size correction (after Kumagai and Oba) uses a static permittivity of 8.5 to 10.2 by axis.", "The remaining notes are on the crystal's structure and ground state.", "The measured crystal that matches it was made under high pressure, and may be only metastable at normal pressure.", "The gap in r²SCAN is typically 20 to 30% too narrow, by our tests."], "caution": "Some of these results are doubtful; see the notes after them.", "values": {"host_band_gap_eV": 6.94, "stable_charges": [2, 1, 0], "further_charges_may_be_stable": true, "transition_levels": [{"charges": "+2/+1", "above_valence_band_eV": 4.88, "below_conduction_band_eV": 2.06}, {"charges": "+1/0", "above_valence_band_eV": 4.98, "below_conduction_band_eV": 1.96}]}, "structure": {"cell": {"a": 6.52, "b": 7.243, "c": 7.55, "alpha": 69.52, "beta": 81.62, "gamma": 84.79}, "sites": [["Ca", "2i", 0.113, 0.5291, 0.2134], ["Ca", "2i", 0.318, 0.9587, 0.3202], ["Si", "1a", 0, 0, 0], ["Si", "1h", 0.5, 0.5, 0.5], ["Si", "2i", 0.1581, 0.1841, 0.5785], ["Si", "2i", 0.3, 0.7468, 0.778], ["Si", "2i", 0.3739, 0.3015, 0.93], ["O", "2i", 0.025, 0.8477, 0.2417], ["O", "2i", 0.0696, 0.199, 0.387], ["O", "2i", 0.1204, 0.8054, 0.9339], ["O", "2i", 0.2167, 0.496, 0.9002], ["O", "2i", 0.2496, 0.3998, 0.5386], ["O", "2i", 0.2537, 0.1002, 0.9853], ["O", "2i", 0.3263, 0.9985, 0.6338], ["O", "2i", 0.3846, 0.6893, 0.5809], ["O", "2i", 0.4499, 0.6573, 0.2554], ["O", "2i", 0.4779, 0.2761, 0.1231]], "relaxed_in": "r²SCAN", "starting_structure": "a measured one from the Crystallography Open Database"}, "ground_state": {"method": "r²SCAN", "program": "our DFT code", "energy_above_hull_meV_per_atom": 62, "magnetic_order": "none"}, "notes_on_the_results": {"notes": ["VASP then ran HSE06 on seven of the defect's structures and on the perfect cell, with the atoms held. Those are the states that were stable in r²SCAN or might become so, and the hybrid hasn't tested any other charge. The valence-band top is the perfect cell's highest level, moved by r²SCAN's step from its k-point to the true top, and the gap of 6.9 eV is HSE06's by our DFT code.", "The study in r²SCAN has these doubts. A charge more negative than 0 would be unusual for this defect, and isn't counted. Whether a charge more negative than 0 is stable isn't known, since that turns on an energy that this method can't give. The hybrid ran only on its structures, so a level beside a charge of −1 isn't settled here either.", "At a charge of −2 it was run only without spin, between two states that have spin. So a lower state there may have been missed, and the level that skips it isn't settled.", "As the Fermi level rises through the gap, the defect's charge seems to go from +2 to +1, then 0, then −1, then −3, then −4. (+2/+1) lies 4.88 eV above the valence-band top and 2.06 eV below the conduction-band bottom. (+1/0) lies 4.98 eV above the valence-band top and 1.96 eV below the conduction-band bottom. (0/−1) isn't settled, and came out 5.70 eV above the valence-band top and 1.23 eV below the conduction-band bottom. (−1/−3) isn't settled, and came out 5.72 eV above the valence-band top and 1.21 eV below the conduction-band bottom. It takes more than one electron at once, but there the charge −2 lies 0.05 eV higher, so near that a negative U isn't shown. (−3/−4) isn't settled, and came out 6.28 eV above the valence-band top and 0.65 eV below the conduction-band bottom.", "Counting from the valence-band top, the study from r²SCAN's energies, in the same gap, has (+2/+1) at 4.81 eV; (+1/0) at 5.14 eV; (0/−1) at 5.64 eV; (−1/−2) at 5.80 eV; (−2/−3) at 5.84 eV; (−3/−4) at 6.34 eV. Not all of that study's levels are settled.", "At a charge of +2, it has 4 O at 2.07 to 2.34 Å. At a charge of +1, with one unpaired electron and 60% of the atoms' spin on one Si and one Ca, it has 5 O at 2.12 to 2.44 Å. At a charge of 0, it has 5 O at 2.14 to 2.59 Å and 1 Si at 2.52 Å. At a charge of −1, with one unpaired electron and 62% of the atoms' spin on two Ca, one Si and one O, it has 6 O at 2.15 to 2.57 Å, and one O atom has moved 1.3 Å away from it. At a charge of −3, with one unpaired electron and 51% of the atoms' spin on one Si, it has 4 O at 2.08 to 2.35 Å and 1 Si at 2.48 Å, and one Si atom has moved 2.1 Å away from it.", "At a charge of −1 or −3 or −4 the defect has more electrons than its kind usually holds. The extra electrons may be trapped on the host's atoms beside it, and no run shows whether they would be lower if trapped far away.", "Only its likeliest places were calculated, so a lower one may have been missed. At a charge of −3 it has pushed one Si so far that it may have taken that atom's site, and left that atom as the interstitial. The two may then cost less apart. Only the nearest neighbours are listed, so longer bonds may be left out.", "The charge +1 is stable by only 0.05 eV, which is within this method's error, so it may not be stable at all. HSE06 often makes so wide a gap too narrow, by a few tenths of an eV or, in the widest, by over 2 eV, so levels may lie further from one edge or both than is given, and one just inside the true gap may be missed.", "Another form of this crystal is 1 meV per atom lower, so this one may be unstable to a distortion that this supercell can't hold."], "on_the_method": {"known_error": "This sort of defect wasn't checked systematically, but donors' levels deeper than 0.1 eV were 0.3 eV from measured ones on average, and anion vacancies' 0.5 eV."}}, "run_times": {"this_property": ["Our DFT code, r²SCAN single point (32 atoms, 36 k-points): 7 s on 16 vCPUs (AMD EPYC).", "Our DFT code, HSE06 single point with band energies (32 atoms, 18 k-points, bands at 2 k-points): 1.8 min on 16 vCPUs (AMD EPYC).", "Our DFT code, r²SCAN single point with band energies (32 atoms, 60 k-points, bands at 4 k-points): 11 s on 16 vCPUs (AMD EPYC).", "Our DFT code, r²SCAN DFPT Γ-point phonons, permittivity and Born charges with their ground state (32 atoms, 36 k-points, further k-points of its own for the field's response): 86 s on 16 vCPUs (AMD EPYC).", "pydefect, finite-size charge corrections, 27 runs: 2 to 3 s each on 4 vCPUs, summing to 64 s.", "Its runs, timed or not, include those on the perfect crystal, and the semilocal search for the defect's structures."]}}